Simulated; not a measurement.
{"formula": "MgIn3Ga2", "space_group": "C2/m", "property": "electric field gradients and quadrupole couplings", "method": {"name": "r²SCAN", "program": "dft", "known_error": "In our tests on 74 crystals, 83 quadrupole couplings of various elements lay typically 10% from the measured ones, and within 25% four times in five, though small ones can be far off."}, "notes": ["The gradients are for atoms at rest. Vzz is the tensor's principal value of largest size. A coupling is the size of eQVzz/h, for the isotope's tabulated quadrupole moment Q (Stone, IAEA, INDC(NDS)-0833, 2021). A site's number counts its element's sites in the structure's order.", "Spin–orbit coupling is left out, which can move the gradients at and beside In. In our tests it moved some heavy elements' by next to nothing, and Bi's in Bi₂Se₃ by over half."], "caution": "Some of these results are doubtful; see the notes after them.", "structure": {"cell": {"a": 14.963, "b": 4.127, "c": 10.621, "beta": 123.06}, "sites": [["Mg", "4i", 0.0771, 0, 0.4444], ["In", "4i", 0.1479, 0, 1.0058], ["In", "4i", 0.2322, 0, 0.3601], ["In", "4i", 0.4576, 0, 0.824], ["Ga", "4i", 0.2, 0, 0.7841], ["Ga", "4i", 0.4248, 0, 0.3487]], "relaxed_in": "r²SCAN", "starting_structure": "a calculated one from the Alexandria database"}, "values": {"sites": {"Mg": {"Vzz_1e21_V_per_m2": -0.54, "asymmetry": 0.96, "isotope": "25Mg", "quadrupole_coupling_size_MHz": 2.62, "highest_NQR_line_MHz": 0.697}, "In1": {"Vzz_1e21_V_per_m2": -3.36, "asymmetry": 0.12, "isotope": "115In", "quadrupole_coupling_size_MHz": 62.7, "highest_NQR_line_MHz": 10.4}, "In2": {"Vzz_1e21_V_per_m2": -6.92, "asymmetry": 0.09, "isotope": "115In", "quadrupole_coupling_size_MHz": 129, "highest_NQR_line_MHz": 21.5}, "In3": {"Vzz_1e21_V_per_m2": -4.48, "asymmetry": 0.38, "isotope": "115In", "quadrupole_coupling_size_MHz": 83.7, "highest_NQR_line_MHz": 13.8}, "Ga1": {"Vzz_1e21_V_per_m2": 3.52, "asymmetry": 0.75, "Vzz_axis": "at 68° to its shortest bond (to Ga)", "isotope": "69Ga", "quadrupole_coupling_size_MHz": 14.6, "highest_NQR_line_MHz": 7.94}, "Ga2": {"Vzz_1e21_V_per_m2": -4.89, "asymmetry": 0.77, "Vzz_axis": "along b", "isotope": "69Ga", "quadrupole_coupling_size_MHz": 20.2, "highest_NQR_line_MHz": 11.1}}}, "ground_state": {"method": "r²SCAN", "program": "dft", "energy_above_hull_meV_per_atom": 70, "magnetic_order": "none"}, "notes_on_the_results": {"notes": ["By Löwdin's projections, Ga1's p orbital along the axis of Vzz holds 0.68 electrons, and the two across it 0.74 each on average; Ga2's p orbital along the axis of Vzz holds 0.92 electrons, and the two across it 0.77 each on average. These counts move charge from anions to cations, so they compare only between sites with like neighbours, and to about 0.03 electron. In our tests an imbalance of under 0.2 electron followed the gradient poorly.", "At Mg, In1, In2 and In3, a coarser mesh of k-points may change the gradient by up to a quarter, or by 0.04 × 10²¹ V/m² where it is small.", "Where the asymmetry is near 1, Vzz's sign and axis say little."]}, "run_times": {"this_property": ["r²SCAN single point with electric field gradients, 2 runs (12 atoms): 18 s (375 k-points) and 25 s (735 k-points) on 16 vCPUs (AMD EPYC).", "r²SCAN single point (12 atoms, 375 k-points): 24 s on 16 vCPUs (AMD EPYC).", "Together these used 18 vCPU-minutes."]}}